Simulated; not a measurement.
{"formula": "CsScSnCl6", "space_group": "P312", "property": "band gap", "method": {"name": "HSE06, without phonons or spin–orbit coupling, but for the values that name the coupling", "program": "dft"}, "notes": ["HSE06's band edges were sought on its k-mesh, at points where the ground state's bands lie at or near their edges, and where its own levels pointed to a narrower gap. So a place that symmetry doesn't fix is usually taken from those bands, and is only rough.", "The change that spin–orbit coupling makes to the gap is from HSE06 made self-consistent with it.", "Coordinates of k are in the reciprocal axes of the conventional cell."], "values": {"band_gap_eV": 4.21, "gap_type": "indirect, but nearly direct", "valence_top_at": "near k = (0.67, −0.33, 0.4)", "conduction_bottom_at": "near k = (0.33, −0.17, 0.08)", "least_direct_gap_eV": 4.24, "least_direct_gap_at": "near k = (0.67, −0.33, 0.4)", "band_gap_with_spin_orbit_eV": 4.17, "least_direct_gap_with_spin_orbit_eV": 4.19}, "structure": {"cell": {"a": 7.008, "c": 7.375}, "sites": [["Cs", "1a", 0, 0, 0], ["Sc", "1d", "1/3", "2/3", 0.5], ["Sn", "1f", "2/3", "1/3", 0.5], ["Cl", "6l", 0.0347, 0.3881, 0.3019]], "relaxed_in": "r²SCAN+rVV10", "starting_structure": "a calculated one from the Alexandria database"}, "ground_state": {"method": "r²SCAN+rVV10", "program": "dft", "energy_above_hull_meV_per_atom": 60, "band_gap_eV": 3.27, "band_gap_with_spin_orbit_eV": 3.24, "magnetic_order": "none"}, "notes_on_the_results": {"on_the_method": {"known_error": "In our tests on ten ionic halides to which it gave 4 to 6 eV, HSE06 was 1.1 to 2.6 eV narrower than the measured band gap."}}, "run_times": {"this_property": ["HSE06 single point with band energies, 2 runs (9 atoms, 3×3×3 k-mesh): 13 s (bands at 5 k-points) and 15 s (bands at 2 k-points) on 16 vCPUs (AMD EPYC).", "HSE06+SOC single point with band energies (9 atoms, 3×3×3 k-mesh, bands at 2 k-points): 88 s on 16 vCPUs (AMD EPYC).", "Together these used 31 vCPU-minutes."]}}